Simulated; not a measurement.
{"title": "Electromigration barriers: the Cu adatom on Cu(311)", "crystal": {"formula": "Cu", "structure": "fcc", "space group": "Fm-3m (225)", "r²SCAN conventional cell's edges in Å, and its angles": [3.576, 3.576, 3.576, 90.0, 90.0, 90.0]}, "face": "An ideal cut, bare and relaxed, with no search for a reconstruction.", "method": "Plane-wave PAW DFT, in a periodic slab of 108 atoms, 8.5 Å thick, with its lowest layers held, about 15 Å of vacuum and a dipole correction, at the perfect crystal's lattice at 0 K, with no spin–orbit coupling or zero-point energy. The learned potential PET-MAD proposed the starting structures, and gives none of the values. Structures and vibrations are r²SCAN's, without spin, with 0.25 eV of Gaussian smearing and k-points about 0.21 Å⁻¹ apart. Energies are single points on an interpolated mesh that is twice as fine, extrapolated from 0.15 eV of smearing to none, each with a search for lower electronic and magnetic states at 0.41 Å⁻¹. PBEsol and RPBE take those structures, scaled to their own volumes of the crystal. The smooth cutoff's middle is 450 eV in r²SCAN and 360 eV in the others.", "lab_check": "This method missed its lab check. The main method differed from 11 measured barriers of a metal's own adatom, on faces of Al, Cu, Ir, Rh and W, by 22% on average (9 too high), and gave no value for 1 more. Our limit for passing is 20%. Vacancies, formation energies and compounds' faces are unchecked.", "our_tests": "In r²SCAN, on pure metals, larger slabs moved 47 defects' easiest barriers on average by 5% of their mean size (0.29 eV at most, and 8 by over 10%), their formation energies by 10% (0.22 eV, and 22), and 39 activation energies by 4% (0.28 eV, and 7). Denser k-points moved barriers and activation energies by under 1% on average, and δD's prefactor by up to twofold. Compounds' faces weren't tested so. A search can miss a lower form or route. ", "about": "As this defect travels it carries 1 Cu atom with it. A migration barrier is the highest saddle of the lowest route found on which the defect advances without end, over the lowest form that has the same atoms, which needn't lie on that route. How much it carries depends on its number too, so the activation energy adds its formation energy, with atoms taken from or given to the bulk. δD is its number per area in equilibrium, with its vibrations' entropy, times its diffusion coefficient and an atom's volume, on a terrace with no steps or thermal expansion. Neither δD nor the activation energy is given where it forms for under 0.15 eV in this slab, since a face with so cheap a defect wouldn't stay as it was cut. Rates are from classical harmonic transition-state theory, with the forms in equilibrium with each other, and are poor for barriers under about 0.15 eV. All methods use r²SCAN's vibrations of all the free atoms, in which any mode under 0.6 THz counts as that, but for a saddle's unstable one. Diffusion is that of a walk on the listed hops. A hop with no prefactor of its own takes that of r²SCAN's limiting one, and a form with no vibrations of its own takes the entropy of r²SCAN's lowest. The walk's count of parallel paths can be threefold off. The temperatures stand for a working chip, an accelerated test and the hottest step in making its wiring, at zero pressure. The current's force isn't calculated here. Lengths are in Å, volumes in Å³, charges in e and moments in μB. Bader charges are rough, and are left out where the program found their basins unstable.", "search": {"about": "The potential tried the extra atom's hops, alone and in exchange with a neighbour. The defect could have at most two further misplaced atoms or empty sites, within about 5 Å, and no deeper than 1.6 Å. It sought no saddle over 7 eV. r²SCAN screened the likely hops by single points, and refined the lowest routes by climbing-image elastic bands.", "on the potential": {"forms": 3, "elastic bands": 42}, "in r²SCAN": {"single points": 9, "relaxations": 2, "elastic bands": 2}}, "formation energy of its lowest form, eV": {"r²SCAN": 0.23, "PBEsol": 0.25, "RPBE": 0.18, "spread": "0.07 eV, or 31% of their mean size"}, "supercell": [[7.5851, 8.3857, 0.0], [-7.5851, 8.3857, 0.0], [0.0, 0.0, 24.0]], "top layers of the clean face, in r²SCAN": {"Cu": {"mean Bader charge": -0.01}}, "forms, with energies over each method's lowest": [{"form": 1, "energy, eV": {"r²SCAN": 0.0, "PBEsol": 0.0, "RPBE": 0.0}, "in r²SCAN": {"parts": [{"part": "Cu adatom", "height over the top": 0.99, "straight beneath": "no atom", "neighbours": {"Cu": "2 at 2.38, 3 at 2.46"}, "Bader charge": -0.01}], "structure": {"elements, in order": "Cu109", "positions": [[-2.5284, 9.9104, 6.5], [-3.7926, 11.8162, 7.5781], [-3.7926, 9.5292, 8.6562], [-2.5284, 11.435, 9.7343], [-1.2642, 5.7175, 6.5], [-2.5284, 7.6233, 7.5781], [-2.5284, 5.3363, 8.6562], [-1.2642, 7.2421, 9.7343], [0.0, 9.9104, 6.5], [-1.2642, 11.8162, 7.5781], [-1.2642, 9.5292, 8.6562], [0.0, 11.435, 9.7343], [1.2642, 14.1032, 6.5], [0.0, 16.009, 7.5781], [0.0, 13.722, 8.6562], [-6.3209, 7.2421, 9.7343], [1.2642, 5.7175, 6.5], [0.0, 7.6233, 7.5781], [0.0, 5.3363, 8.6562], [1.2642, 7.2421, 9.7343], [2.5284, 9.9104, 6.5], [1.2642, 11.8162, 7.5781], [1.2642, 9.5292, 8.6562], [2.5284, 11.435, 9.7343], [-3.7926, 5.7175, 6.5], [-5.0567, 7.6233, 7.5781], [2.5284, 13.722, 8.6562], [-3.7926, 7.2421, 9.7343], [-5.0567, 9.9104, 6.5], [1.2642, 3.4305, 7.5781], [-6.3209, 9.5292, 8.6562], [2.5284, 3.0493, 9.7343], [3.7926, 5.7175, 6.5], [2.5284, 7.6233, 7.5781], [2.5284, 5.3363, 8.6562], [3.7926, 7.2421, 9.7343], [5.0567, 9.9104, 6.5], [3.7926, 11.8162, 7.5781], [3.7926, 9.5292, 8.6562], [-2.5284, 3.0493, 9.7343], [-1.2642, 14.1032, 6.5], [5.0567, 7.6233, 7.5781], [-2.5284, 13.722, 8.6562], [6.3209, 7.2421, 9.7343], [0.0, 1.5247, 6.5], [-1.2642, 3.4305, 7.5781], [6.3209, 9.5292, 8.6562], [0.0, 3.0493, 9.7343], [-2.5255, 9.1549, 10.8045], [-3.7926, 11.068, 11.8943], [-3.7926, 8.7853, 12.9428], [-2.4849, 10.6874, 14.0517], [-5.0578, 8.4092, 15.053], [-1.2627, 4.9607, 10.8117], [-2.5273, 6.8697, 11.9007], [-2.5278, 4.6048, 12.9613], [-1.2728, 6.4925, 14.0981], [-3.7926, 4.2046, 15.0159], [0.003, 9.1534, 10.8058], [-1.2613, 11.0654, 11.8958], [-1.2624, 8.7867, 12.9547], [0.0189, 10.6773, 14.0869], [-2.5278, 8.4094, 15.0532], [1.2627, 13.3464, 10.8117], [-0.0023, 15.2541, 11.9001], [-0.005, 12.9887, 12.968], [1.2726, 14.8781, 14.0979], [-1.2686, 12.5748, 15.0351], [1.2633, 4.9623, 10.8069], [0.0022, 6.8685, 11.9002], [0.0048, 4.6031, 12.968], [1.2625, 6.4779, 14.0991], [-1.2648, 4.204, 15.0173], [2.5293, 9.1541, 10.8091], [1.267, 11.0652, 11.8961], [1.2663, 8.7947, 12.9593], [2.5317, 10.6782, 14.0942], [0.001, 8.3891, 15.0142], [-3.7926, 4.9616, 10.8092], [-5.0579, 6.8697, 11.9006], [2.5277, 12.9905, 12.9613], [-3.7927, 6.4947, 14.0958], [1.2647, 12.5897, 15.0173], [-5.0597, 9.155, 10.8044], [1.2611, 2.6798, 11.8957], [-6.3229, 8.7867, 12.9544], [-5.1006, 10.6874, 14.0515], [-0.0011, 0.0035, 15.0141], [3.7925, 4.9646, 10.8052], [2.5289, 6.8729, 11.9011], [2.5302, 4.6108, 12.9582], [3.7925, 6.4724, 14.1025], [1.2682, 4.1891, 15.0351], [5.0557, 9.1541, 10.8091], [3.7925, 11.0654, 11.8987], [3.7925, 8.7966, 12.9603], [5.0532, 10.6782, 14.0942], [2.5294, 8.3858, 15.0131], [-1.2634, 13.3479, 10.807], [5.0561, 6.8729, 11.9011], [-2.5304, 12.9964, 12.9582], [-1.2625, 14.8635, 14.099], [3.7923, 4.1752, 15.0415], [-0.0031, 0.7677, 10.8056], [-1.2672, 2.6796, 11.8961], [6.3187, 8.7947, 12.9592], [-0.0192, 2.2915, 14.0868], [5.0557, 8.3857, 15.013], [3.792, 1.9058, 16.0015]]}}}], "hops, with energies likewise": [{"hop": 1, "from form": 1, "to form": 1, "moves": ["Cu goes 2.53 Å"], "saddle, eV": {"r²SCAN": 0.35, "PBEsol": 0.35, "RPBE": 0.28}, "r²SCAN Vineyard prefactor from form 1, THz": 6.3}, {"hop": 2, "from form": 1, "to form": 1, "moves": ["Cu goes 2.5 Å, from Cu's site to off the sites", "Cu goes 2.49 Å, from off the sites to Cu's site"], "saddle, eV": {"r²SCAN": 0.97, "PBEsol": 1.0, "RPBE": 0.84}, "r²SCAN Vineyard prefactor from form 1, THz": 55.0}], "directions": {"along [0-11]": {"the hops in one period of r²SCAN's route, each in some orientation and sense": [1], "limiting hop": {"r²SCAN": 1, "PBEsol": 1, "RPBE": 1}, "migration barrier, eV": {"r²SCAN": 0.35, "PBEsol": 0.35, "RPBE": 0.28, "spread": "0.07 eV, or 23% of their mean size"}, "activation energy, with its formation, eV": {"r²SCAN": 0.58, "PBEsol": 0.6, "RPBE": 0.46, "spread": "0.14 eV, or 26% of their mean size"}, "rates": {"r²SCAN unstable mode, i THz": 1.1, "r²SCAN Vineyard prefactor from form 1, in the fixed cell, THz": 6.3, "log10 of the passages over one such saddle each way, per second, over the number of defects in the lowest form": {"100 °C": {"r²SCAN": 8.1, "PBEsol": 8.0, "RPBE": 9.0, "spread": 1.0}, "300 °C": {"r²SCAN": 9.7, "PBEsol": 9.7, "RPBE": 10.3, "spread": 0.6}, "400 °C": {"r²SCAN": 10.2, "PBEsol": 10.2, "RPBE": 10.7, "spread": 0.5}}}, "log10 of the defect's own diffusion coefficient at 300 °C, in cm²/s": {"r²SCAN": -5.5, "PBEsol": -5.5, "RPBE": -4.8}, "log10 of δD, in cm³/s": {"100 °C": {"r²SCAN": -18.0, "PBEsol": -18.3, "RPBE": -16.4, "spread": 1.9}, "300 °C": {"r²SCAN": -15.3, "PBEsol": -15.5, "RPBE": -14.3, "spread": 1.2}, "400 °C": {"r²SCAN": -14.6, "PBEsol": -14.7, "RPBE": -13.7, "spread": 1.0}}, "limiting saddle, in r²SCAN": {"moving atoms": [{"element": "Cu", "off the straight line": 0.43, "neighbours": {"Cu": "1 at 2.27, 3 at 2.49"}, "Bader charge": 0.01}], "structure": {"elements, in order": "Cu109", "positions": [[-2.5284, 9.9104, 6.5], [-3.7926, 11.8162, 7.5781], [-3.7926, 9.5292, 8.6562], [-2.5284, 11.435, 9.7343], [-1.2642, 5.7175, 6.5], [-2.5284, 7.6233, 7.5781], [-2.5284, 5.3363, 8.6562], [-1.2642, 7.2421, 9.7343], [0.0, 9.9104, 6.5], [-1.2642, 11.8162, 7.5781], [-1.2642, 9.5292, 8.6562], [0.0, 11.435, 9.7343], [1.2642, 14.1032, 6.5], [0.0, 16.009, 7.5781], [0.0, 13.722, 8.6562], [-6.3209, 7.2421, 9.7343], [1.2642, 5.7175, 6.5], [0.0, 7.6233, 7.5781], [0.0, 5.3363, 8.6562], [1.2642, 7.2421, 9.7343], [2.5284, 9.9104, 6.5], [1.2642, 11.8162, 7.5781], [1.2642, 9.5292, 8.6562], [2.5284, 11.435, 9.7343], [-3.7926, 5.7175, 6.5], [-5.0567, 7.6233, 7.5781], [2.5284, 13.722, 8.6562], [-3.7926, 7.2421, 9.7343], [-5.0567, 9.9104, 6.5], [1.2642, 3.4305, 7.5781], [-6.3209, 9.5292, 8.6562], [2.5284, 3.0493, 9.7343], [3.7926, 5.7175, 6.5], [2.5284, 7.6233, 7.5781], [2.5284, 5.3363, 8.6562], [3.7926, 7.2421, 9.7343], [5.0567, 9.9104, 6.5], [3.7926, 11.8162, 7.5781], [3.7926, 9.5292, 8.6562], [-2.5284, 3.0493, 9.7343], [-1.2642, 14.1032, 6.5], [5.0567, 7.6233, 7.5781], [-2.5284, 13.722, 8.6562], [6.3209, 7.2421, 9.7343], [0.0, 1.5247, 6.5], [-1.2642, 3.4305, 7.5781], [6.3209, 9.5292, 8.6562], [0.0, 3.0493, 9.7343], [-2.519, 9.1515, 10.7998], [-3.7755, 11.0726, 11.869], [-3.783, 8.7765, 12.9326], [-2.5327, 10.6692, 14.1055], [-5.0567, 8.4731, 15.0387], [-1.2599, 4.9588, 10.8155], [-2.5245, 6.8659, 11.8982], [-2.5255, 4.6072, 12.9661], [-1.275, 6.4878, 14.1011], [-3.7898, 4.2067, 15.0152], [0.0022, 9.1536, 10.8137], [-1.2623, 11.0641, 11.9067], [-1.2683, 8.7943, 12.9681], [-0.003, 10.6788, 14.0993], [-2.542, 8.4, 15.0364], [1.2626, 13.344, 10.8099], [-0.0039, 15.2515, 11.8982], [-0.0027, 12.9929, 12.9661], [1.2773, 14.8892, 14.1013], [-1.2726, 12.5866, 15.0218], [1.2617, 4.9707, 10.803], [0.0015, 6.8706, 11.9073], [0.0138, 4.5998, 12.9778], [1.2598, 6.4632, 14.113], [-1.2555, 4.201, 15.0218], [2.5284, 9.1568, 10.8123], [1.2643, 11.0652, 11.9035], [1.2626, 8.7965, 12.9675], [2.5285, 10.6777, 14.0992], [-0.0025, 8.385, 15.0181], [-3.7909, 4.9584, 10.8099], [-5.0567, 6.8645, 11.8961], [2.5284, 12.992, 12.9633], [-3.8056, 6.5035, 14.1012], [1.2616, 12.5924, 15.0152], [-5.0567, 9.155, 10.8016], [1.2473, 2.687, 11.869], [-6.3304, 8.7765, 12.9326], [-5.0566, 10.6908, 13.9119], [0.0137, 0.0144, 15.0364], [3.7951, 4.9707, 10.803], [2.5284, 6.8806, 11.9069], [2.5285, 4.6235, 12.9455], [3.797, 6.4631, 14.1131], [1.2864, 4.1519, 15.0661], [5.0546, 9.1536, 10.8137], [3.7927, 11.0652, 11.9035], [3.7942, 8.7965, 12.9675], [5.0599, 10.6788, 14.0993], [2.5284, 8.3771, 15.0138], [-1.2684, 13.3445, 10.8155], [5.0553, 6.8706, 11.9073], [-2.542, 12.9855, 12.9778], [-1.2533, 14.8734, 14.1011], [3.7706, 4.1517, 15.0661], [-0.0094, 0.7658, 10.7998], [-1.266, 2.6785, 11.9067], [6.3252, 8.7944, 12.9681], [0.0046, 2.2836, 14.1056], [5.0593, 8.385, 15.0181], [2.5281, 2.2995, 16.1851]]}}}, "across [0-11]": {"the hops in one period of r²SCAN's route, each in some orientation and sense": [2], "limiting hop": {"r²SCAN": 2, "PBEsol": 2, "RPBE": 2}, "migration barrier, eV": {"r²SCAN": 0.97, "PBEsol": 1.0, "RPBE": 0.84, "spread": "0.16 eV, or 17% of their mean size"}, "activation energy, with its formation, eV": {"r²SCAN": 1.2, "PBEsol": 1.25, "RPBE": 1.02, "spread": "0.23 eV, or 20% of their mean size"}, "rates": {"r²SCAN unstable mode, i THz": 2.0, "r²SCAN Vineyard prefactor from form 1, in the fixed cell, THz": 55.0, "log10 of the passages over one such saddle each way, per second, over the number of defects in the lowest form": {"100 °C": {"r²SCAN": 0.7, "PBEsol": 0.2, "RPBE": 2.4, "spread": 2.2}, "300 °C": {"r²SCAN": 5.2, "PBEsol": 5.0, "RPBE": 6.4, "spread": 1.4}, "400 °C": {"r²SCAN": 6.5, "PBEsol": 6.3, "RPBE": 7.5, "spread": 1.2}}}, "log10 of the defect's own diffusion coefficient at 300 °C, in cm²/s": {"r²SCAN": -9.2, "PBEsol": -9.5, "RPBE": -8.1}, "log10 of δD, in cm³/s": {"100 °C": {"r²SCAN": -24.7, "PBEsol": -25.4, "RPBE": -22.3, "spread": 3.1}, "300 °C": {"r²SCAN": -19.1, "PBEsol": -19.5, "RPBE": -17.5, "spread": 2.0}, "400 °C": {"r²SCAN": -17.5, "PBEsol": -17.9, "RPBE": -16.2, "spread": 1.7}}, "limiting saddle, in r²SCAN": {"moving atoms": [{"element": "Cu", "off the straight line": 0.26, "neighbours": {"Cu": "2 at 2.35, 1 at 2.36, 1 at 2.67, 1 at 2.87"}, "Bader charge": -0.03}, {"element": "Cu", "off the straight line": 0.11, "neighbours": {"Cu": "1 at 2.26, 1 at 2.35, 1 at 2.36, 1 at 2.61, 1 at 2.72"}, "Bader charge": 0.02}], "structure": {"elements, in order": "Cu109", "positions": [[-2.5284, 9.9104, 6.5], [-3.7926, 11.8162, 7.5781], [-3.7926, 9.5292, 8.6562], [-2.5284, 11.435, 9.7343], [-1.2642, 5.7175, 6.5], [-2.5284, 7.6233, 7.5781], [-2.5284, 5.3363, 8.6562], [-1.2642, 7.2421, 9.7343], [0.0, 9.9104, 6.5], [-1.2642, 11.8162, 7.5781], [-1.2642, 9.5292, 8.6562], [0.0, 11.435, 9.7343], [1.2642, 14.1032, 6.5], [0.0, 16.009, 7.5781], [0.0, 13.722, 8.6562], [-6.3209, 7.2421, 9.7343], [1.2642, 5.7175, 6.5], [0.0, 7.6233, 7.5781], [0.0, 5.3363, 8.6562], [1.2642, 7.2421, 9.7343], [2.5284, 9.9104, 6.5], [1.2642, 11.8162, 7.5781], [1.2642, 9.5292, 8.6562], [2.5284, 11.435, 9.7343], [-3.7926, 5.7175, 6.5], [-5.0567, 7.6233, 7.5781], [2.5284, 13.722, 8.6562], [-3.7926, 7.2421, 9.7343], [-5.0567, 9.9104, 6.5], [1.2642, 3.4305, 7.5781], [-6.3209, 9.5292, 8.6562], [2.5284, 3.0493, 9.7343], [3.7926, 5.7175, 6.5], [2.5284, 7.6233, 7.5781], [2.5284, 5.3363, 8.6562], [3.7926, 7.2421, 9.7343], [5.0567, 9.9104, 6.5], [3.7926, 11.8162, 7.5781], [3.7926, 9.5292, 8.6562], [-2.5284, 3.0493, 9.7343], [-1.2642, 14.1032, 6.5], [5.0567, 7.6233, 7.5781], [-2.5284, 13.722, 8.6562], [6.3209, 7.2421, 9.7343], [0.0, 1.5247, 6.5], [-1.2642, 3.4305, 7.5781], [6.3209, 9.5292, 8.6562], [0.0, 3.0493, 9.7343], [-2.5348, 9.1591, 10.8176], [-3.8015, 11.0699, 11.8847], [-3.7625, 8.7956, 13.032], [-2.4267, 10.8073, 13.9003], [-5.085, 8.2498, 15.0957], [-1.2621, 4.9604, 10.8045], [-2.5436, 6.8831, 11.8802], [-2.5283, 4.5823, 12.9328], [-1.2663, 6.468, 13.9829], [-3.7689, 4.248, 15.0337], [0.0072, 9.1486, 10.8022], [-1.2288, 11.077, 11.8425], [-1.2851, 8.8026, 12.955], [0.0347, 10.6547, 14.1129], [-2.5052, 7.2214, 15.8245], [1.2568, 13.3462, 10.8101], [-0.0132, 15.2607, 11.9008], [-0.0091, 12.9741, 12.956], [1.2203, 14.8384, 14.0812], [-1.2319, 12.5988, 15.0262], [1.2693, 4.9534, 10.8105], [-0.0026, 6.8714, 11.8839], [0.0183, 4.5832, 12.9504], [1.2231, 6.4868, 14.1091], [-1.2524, 4.2664, 15.0298], [2.5251, 9.1444, 10.823], [1.2776, 11.0475, 11.9035], [1.2187, 8.7821, 13.0009], [2.562, 10.6849, 14.1054], [-0.2048, 8.3496, 15.0803], [-3.7997, 4.9607, 10.8023], [-5.0665, 6.8793, 11.9015], [2.5215, 12.9663, 12.9466], [-3.8294, 6.4593, 14.0208], [1.2847, 12.5725, 15.0178], [-5.0534, 9.1505, 10.8244], [1.2815, 2.6629, 11.928], [-6.3037, 8.7841, 12.9966], [-5.0143, 10.6089, 14.1849], [-0.0216, -0.0021, 15.0244], [3.7864, 4.9699, 10.8066], [2.5162, 6.8678, 11.9154], [2.5398, 4.5922, 12.9786], [3.7535, 6.471, 14.1319], [1.2956, 4.1859, 15.0171], [5.0579, 9.1568, 10.8126], [3.8008, 11.0532, 11.8978], [3.7685, 8.7958, 12.9789], [5.0756, 10.701, 14.1058], [2.4567, 8.3952, 15.0323], [-1.2684, 13.3627, 10.7992], [5.0408, 6.8987, 11.9011], [-2.5291, 13.0507, 12.9387], [-1.2932, 14.8818, 14.0966], [3.8385, 4.1296, 15.0332], [0.0087, 0.7671, 10.8203], [-1.2526, 2.6735, 11.8976], [6.3155, 8.8076, 12.9723], [0.0047, 2.3031, 14.1092], [5.0169, 8.4003, 15.019], [4.4577, 1.0884, 15.5904]]}}}}, "repeated in a wider and thicker slab of 165 sites, with no vibrations": {"formation energy, eV": {"r²SCAN": 0.23, "PBEsol": 0.24, "RPBE": 0.18}, "migration barrier, eV": {"along [0-11]": {"r²SCAN": 0.35, "PBEsol": 0.35, "RPBE": 0.28}, "across [0-11]": {"r²SCAN": 0.97, "PBEsol": 1.0, "RPBE": 0.84}}}, "for reference, copper's adatom on (111), calculated alike": {"migration barrier, eV": {"r²SCAN": 0.05, "PBEsol": 0.05, "RPBE": 0.05}, "activation energy, with its formation, eV": {"r²SCAN": 0.94, "PBEsol": 0.99, "RPBE": 0.75}}, "run_times": ["r²SCAN relaxation of the crystal, and its stresses in each functional, in the DFT code (1 atoms): 13 s on 16 vCPUs (AMD EPYC).", "r²SCAN relaxation of the clean face in the DFT code, 2 runs (9 to 11 atoms): 24 to 25 s each on 16 vCPUs (AMD EPYC, Intel Xeon).", "r²SCAN relaxation, 4 runs (108 to 166 atoms): 40 to 473 s each on 16 vCPUs (AMD EPYC, Intel Xeon).", "r²SCAN single point, with a search for lower electronic states, in the DFT code (108 atoms): 267 s on 16 vCPUs (AMD EPYC).", "PBEsol single point, with a search for lower electronic states, in the DFT code, 8 runs (108 to 166 atoms): 12 to 45 s each on one H100.", "RPBE single point, with a search for lower electronic states, in the DFT code, 8 runs (108 to 166 atoms): 12 to 31 s each on one H100.", "r²SCAN vibrations in the DFT code (108 atoms): 65 s on one H100.", "search for forms and paths on a learned potential, 3 runs (109 to 166 atoms): 655 to 944 s each on 16 vCPUs (AMD EPYC, Intel Xeon).", "r²SCAN single points on proposed structures in the DFT code, 3 runs (109 to 166 atoms): 16 to 28 s each on one H100.", "r²SCAN relaxation, 2 runs (109 atoms): 16 to 26 s each on one H100.", "r²SCAN climbing-image elastic band in the DFT code, 4 runs (109 to 166 atoms): 37 to 59 s each on one H100.", "r²SCAN single point, with a search for lower electronic states, in the DFT code, 7 runs (109 to 166 atoms): 18 to 65 s each on one H100.", "r²SCAN vibrations, for some of the atoms, in the DFT code, 6 runs (109 atoms): 7,063 to 20,660 s each on 16 vCPUs (AMD EPYC, AMD EPYC 9755, Intel Xeon).", "r²SCAN vibrations, for some of the atoms, in the DFT code, 4 runs (109 atoms): 161 to 303 s each on one H100."]}